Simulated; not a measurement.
{"formula": "BaAu3Sn4", "space_group": "P4/mmm", "property": "relaxed structure and formation energy", "method": {"name": "r²SCAN", "program": "our DFT code", "known_error": "On alloys and other crystals with few anions or none in our tests, it missed measured formation enthalpies by 0.05 eV per atom and volumes by 1.5% on average. Its competing phases and elements may have used any of our builds. Put on one zero, their energies agreed within 0.13 meV per atom in nine of ten, but about one magnetic run in fifty ended in another state."}, "notes": ["A learned potential took the relaxation's first steps, and DFT finished it. No distortion of lower symmetry was looked for, except any that an order of spins or orbitals brings, so the crystal may be unstable against one.", "The values with spin–orbit coupling rest on a further run, with no atom moved. All the others leave it out. In our tests on six compounds, our DFT code and VASP differed by 0.01 eV per atom on average in the coupling's effect on the formation energy.", "The hull is built from a list of measured and predicted phases of these elements, in the same method. Most of those were relaxed by a learned potential and then loosely by DFT, which in a few left the potential's cell as it was.", "In our tests the cohesive energies of 22 transition metals missed by 0.4 eV per atom on average, and a compound carries its elements' errors in proportion.", "The states at the Fermi level are averaged over about 0.1 eV.", "A label such as Au1 counts that element's sites, in the structure's order.", "The formation energy is relative to bcc Ba, fcc Au and grey Sn.", "Our list of phases has no other structure of this formula, so none was compared.", "r²SCAN puts grey tin, the reference for Sn, about 0.1 eV per atom too far below white tin, the metal (against the real difference in Mehl et al., arXiv:2010.07168). So a metal's formation energy can be about 0.1 eV too high for each Sn atom, as our fit to measured intermetallics also finds, with a wide scatter. That changes its energy above the hull only where elemental Sn is a competing phase."], "structure": {"cell": {"a": 4.839, "c": 8.812}, "sites": [["Ba", "1a", 0, 0, 0], ["Au", "1b", 0, 0, 0.5], ["Au", "2h", 0.5, 0.5, 0.1559], ["Sn", "4i", 0, 0.5, 0.3205]], "relaxed_in": "r²SCAN", "before_relaxation": {"source": "a calculated one from the Alexandria database", "space_group": "P4/mmm", "cell": {"a": 4.934, "c": 8.774}, "sites": [["Ba", "1a", 0, 0, 0], ["Au", "1b", 0, 0, 0.5], ["Au", "2h", 0.5, 0.5, 0.1584], ["Sn", "4i", 0, 0.5, 0.3193]]}}, "values": {"formation_energy_eV_per_atom": -0.4, "energy_above_hull_meV_per_atom": 37, "cohesive_energy_eV_per_atom": 3.57, "band_gap_eV": 0.0, "states_at_fermi_level_per_eV_per_atom": 0.37, "unenhanced_sommerfeld_coefficient_mJ_per_K2_per_mol_of_atoms": 0.87, "density_g_per_cm3": 9.68, "volume_Å3_per_atom": 25.79, "magnetic_order": "none", "formation_energy_with_spin_orbit_eV_per_atom": -0.411, "band_gap_with_spin_orbit_eV": 0.0, "states_at_fermi_level_with_spin_orbit_per_eV_per_atom": 0.34, "dimensions_of_bonding": 3, "is_polar": false, "nearest_neighbours_Å": {"Au–Au": 2.75, "Au–Sn": 2.82, "Ba–Au": 3.69}, "neighbours": {"Ba": "8 Au at 3.69 Å and 8 Sn at 3.72 Å", "Au1": "8 Sn at 2.89 Å [cube]", "Au2": "1 Au at 2.75 Å, 4 Sn at 2.82 Å and 4 Ba at 3.69 Å", "Sn": "4 Au (2 at 2.82 and 2 at 2.89 Å), 5 Sn (1 at 3.16 and 4 at 3.42 Å) and 2 Ba at 3.72 Å"}, "lowest_mixture_of_other_formulas": [{"formula": "BaAu2Sn2", "space_group": "P4/nmm", "share_of_atoms": 0.58, "formation_energy_eV_per_atom": -0.641}, {"formula": "Au2Sn3", "space_group": "Pnma", "share_of_atoms": 0.268, "formation_energy_eV_per_atom": -0.115, "structure_is_from": "our own calculations"}, {"formula": "BaAu4Sn12", "space_group": "Im-3", "share_of_atoms": 0.152, "formation_energy_eV_per_atom": -0.228, "structure_is_from": "OQMD"}], "energy_above_that_mixture_meV_per_atom": 37}, "notes_on_the_results": {"notes": ["The relaxed crystal is itself among the listed phases, one from Alexandria.", "No lower state came from starting with parallel spins."]}, "run_times": {"relaxation_and_ground_state": ["The learned potential PET-MAD, first guess at the structure, which DFT may not use (8 atoms): 11 s on 4 vCPUs (AMD EPYC).", "Our DFT code, r²SCAN single point, 5 runs (8 atoms): from 8 s (150 k-points, light settings) to 18 s (400 k-points) on 4 vCPUs (AMD EPYC), summing to 68 s.", "Our DFT code, r²SCAN relaxation (8 atoms, 192 k-points, 4 steps): 18 s on 4 vCPUs (AMD EPYC).", "Our DFT code, r²SCAN single point with band energies (8 atoms, 192 k-points, bands at 121 k-points): 20 s on 4 vCPUs (AMD EPYC).", "Our DFT code, r²SCAN single point with density of states (8 atoms, 108 k-points, 864-point k-mesh for the density of states): 23 s on 4 vCPUs (AMD EPYC).", "Our DFT code, r²SCAN+SOC single point with density of states (8 atoms, 108 k-points, 864-point k-mesh for the density of states): 21 s on 16 vCPUs (AMD EPYC).", "Together these used 15 vCPU-minutes."]}}